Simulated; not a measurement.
{"formula": "TmPt2Si", "space_group": "Pnma", "property": "relaxed structure and formation energy", "method": {"name": "r²SCAN", "program": "our DFT code", "known_error": "On compounds of trivalent lanthanides with 4f in the core in our tests, it missed measured volumes by 1.5% and five formation enthalpies by 0.1 eV per atom on average. Its competing phases and elements may have used one too. Put on one zero, their energies agreed within 0.13 meV per atom in nine of ten, but about one magnetic run in fifty ended in another state."}, "notes": ["A learned potential took the relaxation's first steps, and DFT finished it. No distortion of lower symmetry was looked for, except any that an order of spins or orbitals brings, so the crystal may be unstable against one.", "The values with spin–orbit coupling rest on a further run, with no atom moved. All the others leave it out. In our tests on six compounds, our DFT code and VASP differed by 0.01 eV per atom on average in the coupling's effect on the formation energy. The coupling's change in the states at the Fermi level is from a coarse mesh of k-points, which in our tests left it up to 0.06 per eV per atom off.", "The hull is built from a list of measured and predicted phases of these elements, in the same method. Most of those were relaxed by a learned potential and then loosely by DFT, which in a few left the potential's cell as it was.", "The states at the Fermi level are averaged over about 0.1 eV.", "The formation energy is relative to hcp Tm (taken without spin, though weak 5d moments would lower it by about 25 meV per atom), fcc Pt and diamond Si.", "Our list of phases has no other structure of this formula, so none was compared.", "Tm is calculated as trivalent, with its 4f electrons held in the core, so their moment and levels are left out. Its PAW file is pslibrary's, regenerated with an added f projector that was set by agreement with VASP.", "Holding 4f in the core leaves false steps in formation energy from one lanthanide to the next. The energy above the hull mostly cancels these steps. A frozen 4f shell overstates the lanthanides' contraction. In our r²SCAN tests against measured cells, insulators' volumes were typically 2% too large with Pr or Nd and 1 to 2% too small with Dy to Tm, against 0.5% too large with Y, La or Lu.", "Its values with spin–orbit coupling are our DFT code's without it, plus the changes that VASP finds in r²SCAN, since our DFT code can't add it with our PAW files that hold 4f electrons in the core."], "structure": {"cell": {"a": 7.198, "b": 6.916, "c": 5.456}, "sites": [["Tm", "4c", 0.0258, 0.25, 0.1374], ["Pt", "8d", 0.1829, 0.0503, 0.5904], ["Si", "4c", 0.3802, 0.25, 0.8641]], "relaxed_in": "r²SCAN", "before_relaxation": {"source": "a calculated one from the Materials Project", "space_group": "Pnma", "cell": {"a": 7.206, "b": 6.923, "c": 5.454}, "sites": [["Tm", "4c", 0.0257, 0.25, 0.137], ["Pt", "8d", 0.183, 0.0503, 0.5907], ["Si", "4c", 0.3799, 0.25, 0.8649]]}}, "values": {"formation_energy_eV_per_atom": -1.282, "energy_above_hull_meV_per_atom": 0, "band_gap_eV": 0.0, "states_at_fermi_level_per_eV_per_atom": 0.34, "unenhanced_sommerfeld_coefficient_mJ_per_K2_per_mol_of_atoms": 0.81, "density_g_per_cm3": 14.36, "volume_Å3_per_atom": 16.98, "magnetic_order_without_4f_moments": "none", "formation_energy_with_spin_orbit_eV_per_atom": -1.249, "band_gap_with_spin_orbit_eV": 0.0, "states_at_fermi_level_with_spin_orbit_per_eV_per_atom": 0.33, "dimensions_of_bonding": 3, "is_polar": false, "nearest_neighbours_Å": {"Pt–Si": 2.46, "Tm–Si": 2.91}, "neighbours": {"Tm": "3 Si (1 at 2.91, 1 at 2.93 and 1 at 2.95 Å) and 8 Pt (4 at 2.96, 2 at 3.05 and 2 at 3.09 Å)", "Pt": "3 Si (1 at 2.46, 1 at 2.48 and 1 at 2.59 Å), 4 Pt (1 at 2.76, 1 at 2.90 and 2 at 2.98 Å) and 4 Tm (2 at 2.96, 1 at 3.05 and 1 at 3.09 Å)", "Si": "6 Pt (2 at 2.46, 2 at 2.48 and 2 at 2.59 Å) and 3 Tm (1 at 2.91, 1 at 2.93 and 1 at 2.95 Å)"}, "shortest_distances_of_other_pairs_Å": {"Tm–Tm": 3.79, "Si–Si": 3.81}, "lowest_mixture_of_other_formulas": [{"formula": "Tm2Pt3Si2", "space_group": "Pbam", "share_of_atoms": 0.477, "formation_energy_eV_per_atom": -1.338, "structure_is_by_analogy": true}, {"formula": "Tm3Pt7Si4", "space_group": "C2/m", "share_of_atoms": 0.318, "formation_energy_eV_per_atom": -1.198, "structure_is_from": "Alexandria"}, {"formula": "Tm2Pt6Si", "space_group": "R-3m", "share_of_atoms": 0.204, "formation_energy_eV_per_atom": -1.213, "structure_is_by_analogy": true}], "energy_above_that_mixture_meV_per_atom": -14}, "notes_on_the_results": {"notes": ["The relaxed crystal is itself among the listed phases, one from the Materials Project, and the Materials Project or the COD lists a sample in its space group.", "No lower state came from starting with parallel spins."]}, "run_times": {"relaxation_and_ground_state": ["Our DFT code, r²SCAN single point, 2 runs (16 atoms): 17 s (120 k-points, light settings) and 28 s (48 k-points, spin-polarised) on 4 vCPUs (AMD EPYC).", "Our DFT code, r²SCAN single point, 3 runs (16 atoms): from 12 s (120 k-points, spin-polarised, light settings) to 18 s (350 k-points) on 16 vCPUs (AMD EPYC), summing to 45 s.", "Our DFT code, r²SCAN relaxation (16 atoms, 160 k-points, 6 steps): 22 s on 16 vCPUs (AMD EPYC).", "Our DFT code, r²SCAN single point with band energies (16 atoms, 160 k-points, bands at 170 k-points): 18 s on 16 vCPUs (AMD EPYC)."]}}